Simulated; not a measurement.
{"film": "amorphous In–Ga–Zn oxide (In:Ga:Zn = 3:1:2)", "defect": "one H in an oxygen vacancy", "method": "Plane-wave PAW DFT in VASP 6.6.1, with the potentials In_d, Ga_d_GW, Zn, O and H, at 450 eV, in a periodic amorphous cell of about 72 metal atoms, made self-consistent at the one k-point (¼, ¼, ¼). Each run begins with a rough one in PBEsol, which in a charged cell gives a BRMIX warning, as it starts from neutral atoms. Every run is a single point at a structure that r²SCAN relaxed in our DFT code, in a cell that a learned potential had quenched. A defect's structure is a minimum from a search about one site. It needn't be the lowest there, nor its charge the stable one. The cell has one defect for about 100 O, and a uniform background cancels any charge. Its O are matched to the perfect film's by the least movement, which also names any vacant site, and a distance from the defect is from the nearest of that site and its H. r²SCAN and LAK are meta-GGAs, and HSE06 is a screened hybrid. A shift is a core electron's binding energy, as XPS sees it, less its element's mean in the perfect cell. An initial-state shift has no hole, and is that of the depth of r²SCAN's 1s level, for the metals too. A shift with the hole comes from the cost in total energy of taking an electron from one atom's O 1s, In 3d, Ga 2p or Zn 2p shell and out of the cell, while the valence electrons relax, without spin, and the atoms and the other core electrons are held. That cost less the 1s level's depth is set against its mean over eight O, or two atoms of that metal, drawn at random from the perfect cell, and the difference is added to the initial-state shift. A defect's cell is aligned with the perfect one on the levels of the half of the atoms that lie furthest from the defect. The atoms described are any hydroxyl's O, the nearest metal to any H on metal and, where electrons are trapped, the nearby metal or pair of metals whose spheres gain most s electrons in r²SCAN. Beside an H, those must also match the metals that hold the electrons in our DFT code. If that leaves no O or no metal, the most changed one is added, which is that within 4 Å whose 1s level the defect moves most, up or down. In, Ga and Zn count as bonded to O within 2.65, 2.35 and 2.5 Å, and to H within 2.45, 2.2 and 2.25, and H to O within 1.3.", "film's_making": "The film is modelled by 7 cubic, periodic and stoichiometric cells of 168 atoms, with no surface and no hydrogen of their own. A learned potential cooled each from a melt, at 10 K/ps from 1,900 to 700 K, at no pressure. 1 more of this film's cells was dropped for beginning to crystallise. r²SCAN relaxed the cells to zero pressure, though a cube keeps a shear stress of about 1 GPa, and aged them: it put a vacancy (neutral, and +2) or a proton at each O, or a hydride beside each metal atom, relaxed, undid that and relaxed again, and kept any form that was over 0.04 eV lower with no O–O or metal–metal bond. A wider search can still find lower ones. A sputtered or ALD film isn't made so, and its structure may differ.", "known_errors": "An initial-state shift can have the wrong sign beside a defect: in our first 450 or so defects, r²SCAN's hole added 0.4 to 1.0 eV at a hydroxyl, and took 0.3 to 1.0 eV from a metal with trapped electrons, 0.2 ± 0.1 from a hydride's metal and 0.1 ± 0.2 from an O beside a vacancy. Beside a charged defect that was alone, with no free carriers, the shifts would be roughly 0.2 eV higher for each positive charge and lower for each negative one, which can be 100% of them, and that isn't added. The few drawn atoms leave the zero of the shifts with a hole unsure by about 0.04 eV, or 8% of a shift of 0.5 eV. In five defects' cells, a cutoff of 600 eV or four k-points moved r²SCAN's shifts by at most 0.01 eV, or 2% of their mean size. Between gases, such shifts were within about 5% of those of PySCF with all electrons, though each metal had only two or three gases. No larger cell was tried, and no second code has repeated a film.", "lab_check": "Against hydroxyls' measured O 1s shifts in eight crystalline hydroxides and oxyhydroxides, r²SCAN's were 14% (0.16 eV) off on average, mostly too small, which passes our bar of 25%. LAK's and HSE06's were 12% off. In amorphous InGaZnO₄, ZnGa₂O₄ and ZnAl₂O₄, seven separations of O 1s from a metal's line, less the same in that metal's own oxide, were 92% (0.23 eV) off in r²SCAN, which misses that bar, though the sources themselves scatter by 0.1 to 0.3 eV. The shifts of metal–metal bonds in GaSe and InSe had the right sign and were 33% too small, but are too few for a test. No shift at a vacancy or a hydride was checked.", "series": "XPS shifts: single H atoms in oxygen vacancies in amorphous In–Ga–Zn oxide (In:Ga:Zn = 3:1:2)", "cell": {"name": "cell 6, site 90", "atoms_with_no_defect": "In36 Ga12 Zn24 O96", "side_Å": 12.86, "film's_density_g/cm³": 6.19}, "charge": "−1", "hydrogen_is": "H on metal", "metals_about_the_vacant_site_in_the_perfect_film": "In3", "atoms_within_4_Å_of_the_defect_or_described_below,_by_their_numbers_in_this_cell,_xyz_in_Å": "the vacant site: -0.09 0.59 0.65; H 167: 0.00 0.00 0.00; In 9: 1.63 -0.76 0.12; In 26: -0.05 2.43 1.26; In 2: -1.74 0.97 -0.82; O 132: -2.29 -0.96 -0.07; O 159: 0.80 -2.60 -0.74; Zn 63: -1.17 -2.48 -0.69; O 126: 1.04 2.88 -0.65; O 117: -0.59 1.18 -2.58; O 111: 2.16 -0.28 -1.94; O 150: -1.95 2.83 -0.01; Zn 65: 1.53 1.68 -2.20; O 149: 3.14 0.70 0.36; O 78: 2.43 -1.84 1.68; Zn 48: 1.56 -2.11 -2.57; O 102: 2.54 0.65 3.28; Zn 57: 2.89 2.86 0.13; O 161: -1.43 1.48 4.14; O 140: -3.55 0.22 2.47; Ga 40: -3.57 -1.17 1.24", "about_this_form": ["In r²SCAN this form's highest filled level lies over the conduction edge or within 0.3 eV of it, so in a larger cell the band may take its electrons.", "Its H is bonded as at charge +1, and metals nearby trap the two further electrons. Except in Ga-rich films with no In, such forms nearly always lie over their site's form at +1 in HSE06, even with the Fermi level at the conduction edge.", "The film doesn't go back once this defect is undone, so its changes include a lasting rearrangement."], "atoms": [{"line": "O 1s of atom 161", "is": "the most changed O within 4 Å", "neighbours_(and_how_many_O_each_metal_has)": "Ga at 1.83 Å (4 O), Zn at 2.06 Å (4 O), In at 2.07 Å (5 O)", "from_the_defect_Å": 3.84, "in_the_perfect_film": "Ga at 1.85 Å (4 O), Zn at 2.06 Å (4 O), In at 2.08 Å (5 O)", "moved_from_there_Å": 0.08, "initial-state_shift_in_r²SCAN_eV": -0.04, "of_which_the_change_from_the_perfect_film_eV": -0.24, "shift_with_the_hole_eV": {"r²SCAN": 0.0, "LAK": -0.01, "HSE06": 0.0}}, {"line": "In 3d of atom 9", "is": "the nearest metal to an H on metal", "neighbours": "O at 2.06, 2.11, 2.17 and 2.19 Å; H at 1.81 Å; nearest metal Zn at 3.01 Å", "from_the_defect_Å": 1.81, "in_the_perfect_film": "O at 2.08, 2.10, 2.12, 2.18 and 2.19 Å; nearest metal Zn at 3.04 Å", "moved_from_there_Å": 0.17, "initial-state_shift_in_r²SCAN_eV": 0.07, "of_which_the_change_from_the_perfect_film_eV": 0.22, "shift_with_the_hole_eV": {"r²SCAN": -0.2, "LAK": -0.23, "HSE06": -0.22}}, {"line": "In 3d of atom 26", "is": "a metal with a share of the trapped electrons", "neighbours": "O at 2.18, 2.24 and 2.33 Å; nearest metal Zn at 3.04 Å", "from_the_defect_Å": 1.95, "in_the_perfect_film": "O at 2.09, 2.10, 2.12, 2.19 and 2.26 Å; nearest metal Zn at 3.06 Å", "moved_from_there_Å": 0.22, "s_electrons_gained_in_r²SCAN": 0.34, "initial-state_shift_in_r²SCAN_eV": -0.02, "of_which_the_change_from_the_perfect_film_eV": -0.17, "shift_with_the_hole_eV": {"r²SCAN": -0.82, "LAK": -0.8, "HSE06": -0.9}}], "other_atoms_within_4_Å": {"columns": "the atom (and its neighbours), its distance from the defect in Å, its initial-state shift in r²SCAN, and the change in that from the perfect film, in eV", "rows": ["In 2 (4 O and 1 H, was 5 O) 2.16 0.70 0.53", "O 132 (InGaZn2) 2.49 0.81 0.15", "O 159 (In2Zn2) 2.82 0.30 -0.05", "Zn 63 (4 O) 2.83 0.35 0.06", "O 126 (In2Zn2) 2.87 -0.15 0.05", "O 117 (InGaZn2) 2.90 0.50 0.10", "O 111 (In2Zn2) 2.92 -0.08 0.00", "O 150 (In3Zn) 2.99 0.18 0.13", "Zn 65 (5 O) 3.16 0.07 -0.01", "O 149 (In2GaZn) 3.23 -0.20 -0.01", "O 78 (InGaZn) 3.48 -0.20 0.09", "Zn 48 (4 O) 3.67 0.19 0.08", "O 102 (GaZn3) 3.72 -0.15 0.12", "Zn 57 (5 O, was 6 O) 3.79 0.26 0.20", "O 140 (InGa2) 3.93 0.61 -0.13", "Ga 40 (4 O) 3.94 0.46 0.05"]}, "initial-state_shifts_in_r²SCAN_of_the_cell's_95_O": {"mean_change_from_the_perfect_film_of_the_11_within_4_Å_eV": 0.02, "greatest_eV": {"here": 0.89, "at_the_same_sites_in_the_perfect_film": 1.0}, "number_over_+0.8_eV": {"here": 3, "at_the_same_sites_in_the_perfect_film": 3}}, "rough_addition_to_the_shifts_beside_the_defect_if_it_were_alone,_with_no_background_or_free_carriers,_as_a_point_charge_in_the_film's_calculated_static_permittivity_eV": -0.19, "mean_seconds_for_one_hole_on_16_vCPUs,_with_the_last_two_starting_from_r²SCAN's_orbitals": {"the start in PBEsol": 268, "r²SCAN": 442, "LAK": 612, "HSE06": 3191}, "run_times": ["r²SCAN ground state, with core levels and field gradients, in VASP, 2 runs (168 atoms): 581 to 914 s each on 16 vCPUs (AMD EPYC, Intel Xeon).", "single points with a core hole in r²SCAN, then LAK, then HSE06, in VASP, 3 runs (168 atoms): 3,699 to 4,984 s each on 16 vCPUs (AMD EPYC).", "LAK ground state, with core levels and field gradients, in VASP (168 atoms): 591 s on 16 vCPUs (AMD EPYC).", "HSE06 ground state, with core levels and field gradients, in VASP (168 atoms): 3,085 s on 16 vCPUs (AMD EPYC)."]}